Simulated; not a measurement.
{"formula": "NiRhF6", "space_group": "R-3", "property": "magnetic ground state among collinear orders", "method": {"name": "r²SCAN+U (U = 2.4 eV on Ni)", "program": "dft", "known_error": "On oxides and halides with a U in our tests, it told rightly whether a magnet has a net moment or is an antiferromagnet in 158 of 184, missed measured ordered moments by 0.3 μB on average, and gave an order to 10 of 11 that really have none. Its competing phases and elements may have used one too. Put on one zero, their energies agreed within 0.13 meV per atom in nine of ten, but about one magnetic run in fifty ended in another state."}, "notes": ["The moments are spins alone, and a site's is that within a sphere whose radius is about 0.4 of its atom's shortest bond. That holds only a third to three quarters of a 4d or 5d ion's spin."], "caution": "Some of these results are doubtful; see the notes after them.", "structure": {"cell": {"a": 4.933, "c": 13.535}, "sites": [["Ni", "3a", 0, 0, 0], ["Rh", "3b", 0, 0, 0.5], ["F", "18f", 0.01, 0.3584, 0.2495]], "relaxed_in": "r²SCAN+U (U = 2.4 eV on Ni)", "starting_structure": "a calculated one from the Materials Project"}, "values": {"magnetic_order": "ferromagnetic", "kind_of_order_is_decided_in_this_method": true, "net_moment_μB_per_formula_unit": 3.0, "magnetisation_T": 0.37, "site_moments_μB": {"Ni": 1.76, "Rh": 0.6, "F": 0.07}, "list_of_orders": [{"order": "parallel spins", "energy_meV_per_magnetic_atom": 0}, {"order": "spins opposed in 1/4 of the Ni–Rh pairs at 3.63 Å and none of the Ni–Ni pairs at 4.93 Å", "energy_meV_per_magnetic_atom": 5.1}, {"order": "spins opposed in 1/3 of the Ni–Rh pairs at 3.63 Å and 2/3 of the Ni–Ni pairs at 4.93 Å", "energy_meV_per_magnetic_atom": 6.1}, {"order": "Ni opposed to Rh (spins opposed in all of the Ni–Rh pairs at 3.63 Å and none of the Ni–Ni pairs at 4.93 Å)", "energy_meV_per_magnetic_atom": 16.7}]}, "ground_state": {"method": "r²SCAN+U", "program": "dft", "energy_above_hull_meV_per_atom": 0}, "notes_on_the_results": {"notes": ["By their coarse meshes of k-points, the list's energies can be several meV off.", "This is the lowest state found from nine collinear starts. The list's distances and energies, per Ni or Rh atom, are from rougher runs with fewer k-points, on the structure relaxed from parallel spins. With the two compared states relaxed and with the full k-points, the best other state of short period lies 5.4 meV per Ni or Rh atom higher. An order that turns over less often, as with two layers up and two down, lies closer to parallel spins, at +4.8 meV per Ni or Rh atom with the full k-points, but isn't counted as the best other state. The list leaves out further states, from +9.8 up.", "The electrons with a U may settle in several states, and this is the lowest that a search found in this cell.", "The crystal has moments on Rh, which has no U, and in our tests on such compounds the gap in r²SCAN+U was typically a third of HSE06's.", "The ground state leaves out spin–orbit coupling, which is strong on Rh, and can change or remove the moments, and with them the order and any gap."]}}